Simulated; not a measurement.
{"formula": "V5Si3", "space_group": "I4/mcm", "property": "relaxed structure and ground state", "method": {"name": "AM05", "program": "VASP 6.6.1", "in_general": "The crystal is relaxed with density functional theory in VASP, a plane-wave PAW code, using AM05, a GGA functional, with spin. DFT starts from a learned potential's guess (PET-MAD or PET-OMat) where that lies near the starting structure, and from the starting structure too where the guess goes far. A few collinear magnetic orders are tried wherever a moment survives, and the relaxation keeps the starting symmetry unless such an order lowers it. All this is at 0 K, for perfectly ordered crystals, without zero-point energy, spin–orbit coupling, a Hubbard U or long-range dispersion forces. VASP gives the energies, forces and stresses, and our own optimiser moves the atoms and the cell, with the stress corrected for the finite cutoff."}, "structure": {"cell": {"a": 9.302, "c": 4.669}, "sites": [["V", "4b", 0, 0.5, 0.25], ["V", "16k", 0.0747, 0.2248, 0], ["Si", "4a", 0, 0, 0.25], ["Si", "8h", 0.1661, 0.6661, 0]], "relaxed_in": "AM05", "starting_structure": "a measured one from the Crystallography Open Database", "before_relaxation": {"space_group": "I4/mcm", "cell": {"a": 9.429, "c": 4.756}, "sites": [["V", "4b", 0, 0.5, 0.25], ["V", "16k", 0.074, 0.223, 0], ["Si", "4a", 0, 0, 0.25], ["Si", "8h", 0.17, 0.67, 0]]}}, "values": {"volume_Å3_per_atom": 12.63, "density_g_per_cm3": 5.57, "formation_energy_eV_per_atom": -0.676, "band_gap_eV": 0.0, "magnetic_order": "none"}, "measured": ["Measured at an unlisted temperature: a = 9.429 Å and c = 4.756 Å (Acta Chemica Scandinavica 9, 1107, 1955; COD 1539602). The relaxed volume is 4.5% smaller. In the measured cell, the relaxed fractional coordinates put every atom within 0.06 Å of its measured place."], "notes_on_the_results": {"notes": ["Relaxed V₅Si₃: space group I4/mcm, 16 atoms in the primitive cell, 12.63 Å³ per atom, 5.57 g/cm³", "Neighbours: V1 has 10 V (2 at 2.33 and 8 at 2.90 Å) and 4 Si at 2.48 Å. V2 has 6 Si at 2.46 to 2.68 Å and 9 V at 2.64 to 3.12 Å. Si1 has 2 Si at 2.33 Å and 8 V at 2.49 Å. Si2 has 10 V at 2.46 to 2.68 Å.", "Formation energy: −0.676 eV per atom, from bcc V (space group Im-3m) and Si (space group Fd-3m).", "Magnetism: no moments. No lower state came from starting with parallel or opposed spins.", "Band gap (AM05): none, so it is a metal. The density of states at the Fermi level, averaged over about 0.1 eV, is 0.63 per eV per atom."]}, "run_times": {"this_calculation": ["VASP, AM05 single point, 9 runs: from 38 s (16 atoms, 24 k-points, spin-polarised, light settings) to 6.3 min (32 atoms, 80 k-points, spin-polarised, light settings) on 32 vCPUs, summing to 20 min.", "The learned potential PET-OMat, finite-difference Hessian to precondition DFT's relaxation (16 atoms): 9 s on 4 vCPUs (Intel Xeon).", "VASP, AM05 relaxation (16 atoms, 160 k-points, 3 steps): 3.0 min on 32 vCPUs (AMD EPYC).", "VASP, AM05 single point with band energies (16 atoms, 320 k-points, bands at 82 k-points): 3.4 min on 32 vCPUs (Intel Xeon).", "Together these used 14 vCPU-hours."]}}